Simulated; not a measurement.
{"formula": "Sc4Cu3Ga", "space_group": "R-3m", "property": "optical response and colour of a metal", "method": {"name": "r²SCAN", "program": "dft", "known_error": "In our tests on 21 metals, its reflectance near 633 nm missed the measured one by 4 percentage points in the median, but by 19 to 28 in copper, TiN and AuAl₂, and in an earlier test by 38 in VN."}, "notes": ["The spectrum is that of independent particles, without local fields or spin–orbit coupling. The free electrons' damping isn't calculated, but taken as 0.1 eV. The transitions between bands are smeared by 0.1 eV, and their lifetimes, which would smooth peaks and dips, are left out.", "A reflectance is a flat surface's at normal incidence, and the colour is that of its mirror reflection in daylight. They and ε are means over polarisations. The film is free-standing and has that mean ε, and the sunlight is AM1.5G. The sphere is far smaller than the wavelength, and a value for a range is a mean over photon energy.", "r²SCAN puts the filled d bands of Cu too high, so any transitions from them begin too low, in a true metal by some tenths of an eV.", "The lowest plasmon is taken as the first energy at which ε₁ rises through zero with an ε₂ under 2, or under 5 if that zero is sharp. The strongest peak of energy loss can lie far higher. Over 8 eV ε₁ often grazes zero, so the plasmon can be many eV wide, and another zero could have counted. Its energy hasn't been tested against measurement."], "structure": {"cell": {"a": 4.616, "c": 22.637}, "sites": [["Sc", "6c", 0, 0, 0.1223], ["Sc", "6c", 0, 0, 0.3726], ["Cu", "3a", 0, 0, 0], ["Cu", "6c", 0, 0, 0.2486], ["Ga", "3b", 0, 0, 0.5]], "relaxed_in": "r²SCAN", "starting_structure": "a calculated one from the Alexandria database"}, "values": {"unscreened_plasma_energy_of_free_electrons_eV": 4.68, "least_unscreened_plasma_energy_over_polarisations_eV": 4.6, "polarisation_of_plasmon_and_onset": "none, as they are those of the mean ε", "lowest_plasmon_eV": 13.91, "interband_onset_eV": null, "reflectance_percent": {"450 nm": 41, "550 nm": 39, "633 nm": 43, "650 nm": 44}, "permittivity_at_633_nm": {"ε1": 0.66, "ε2": 11}, "interband_ε2": {"0.5 eV": 33, "0.75 eV": 13, "1 eV": 8.7, "1.25 eV": 9.8, "1.5 eV": 9.7, "2 eV": 11, "3 eV": 9.8, "5 eV": 11}, "colour_CIELAB": {"L*": 69, "a*": 4, "b*": -1, "C*": 4}, "sunlight_absorbed_by_an_opaque_piece_percent": 47, "daylight_through_a_10_nm_film_percent": 40, "width_of_hyperbolic_range_eV": 0.0, "absorption_of_a_small_sphere_in_water_um2_per_um3": {"400 to 700 nm": 20, "700 to 1350 nm": 11}, "mean_interband_ε2_from_800_to_2500_nm": 12}, "ground_state": {"method": "r²SCAN", "program": "dft", "energy_above_hull_meV_per_atom": 6, "magnetic_order": "none"}, "notes_on_the_results": {"notes": ["The free electrons' plasma energy is 4.68 eV (4.7 across c and 4.6 along c). The mean ε₁ first rises through zero at 1.62 eV, but with an ε₂ of 11 that is too damped to count as a plasmon. The lowest zero that is sharp, or has little loss, is the plasmon at 13.91 eV.", "Up to 8 eV, the mean ε₂ of the transitions between bands has local peaks of 11 at 1.8 eV and 11 at 5.2 eV. It is already over 1 at 0.3 eV, the lowest energy that is looked at, so no onset is given. A clear window, in which it stays under 1 just above the plasmon, is looked for only where the plasmon lies under 5 eV.", "The absorption of a small sphere of it in water has no strong, clear peak between 0.5 and 5 eV, but rises to 44 μm² per μm³ by 5 eV. The sphere's plasmon needs ε₁ near −3.5 and a small ε₂.", "From 4.58 eV to 4.72 eV, ε₁ is negative for one polarisation and positive for another. But to count as hyperbolic it has to be larger in size than ε₂ in both, and no such range is 0.05 eV wide. Within that stretch it comes nearest at 4.64 eV, where ε is 0.32 + 10i across c and −0.16 + 9.8i along c."]}, "run_times": {"this_property": ["r²SCAN single point with independent-particle optics (8 atoms, 500 k-points, 62 empty bands): 30 min on 4 vCPUs (AMD EPYC)."]}}